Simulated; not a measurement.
{"formula": "Y2Ni4IrAs3", "space_group": "P-4m2", "property": "electric field gradients and quadrupole couplings", "method": {"name": "r²SCAN", "program": "our DFT code", "known_error": "These runs use's own PAW data, which differ from the ground state's."}, "notes": ["The gradients are for atoms at rest. Vzz is the tensor's principal value of largest size. A coupling is the size of eQVzz/h, for the isotope's tabulated quadrupole moment Q (Stone, IAEA, INDC(NDS)-0833, 2021). A site's number counts its element's sites in the structure's order.", "Spin–orbit coupling is left out, which can move the gradients at and beside Ir. In our tests it moved some heavy elements' by next to nothing, and Bi's in Bi₂Se₃ by over half."], "values": {"sites": {"Y": {"Vzz_1e21_V_per_m2": -2.35, "asymmetry": 0.59}, "Ni1": {"Vzz_1e21_V_per_m2": 0.59, "asymmetry": 0.0, "isotope": "61Ni", "quadrupole_coupling_size_MHz": 2.32, "highest_NQR_line_MHz": 1.16}, "Ni2": {"Vzz_1e21_V_per_m2": 1.77, "asymmetry": 0.0, "isotope": "61Ni", "quadrupole_coupling_size_MHz": 6.95, "highest_NQR_line_MHz": 3.47}, "Ni3": {"Vzz_1e21_V_per_m2": 2.56, "asymmetry": 0.75, "isotope": "61Ni", "quadrupole_coupling_size_MHz": 10.0, "highest_NQR_line_MHz": 5.46}, "Ir": {"Vzz_1e21_V_per_m2": -10.6, "asymmetry": 0.0, "Vzz_axis": "along c", "isotope": "191Ir", "quadrupole_coupling_size_MHz": 209, "highest_NQR_line_MHz": 104}, "As1": {"Vzz_1e21_V_per_m2": -5.71, "asymmetry": 0.0, "isotope": "75As", "quadrupole_coupling_size_MHz": 43.0, "highest_NQR_line_MHz": 21.5}, "As2": {"Vzz_1e21_V_per_m2": 0.47, "asymmetry": 0.51, "isotope": "75As", "quadrupole_coupling_size_MHz": 3.56, "highest_NQR_line_MHz": 1.86}}}, "structure": {"cell": {"a": 3.964, "c": 9.977}, "sites": [["Y", "2g", 0, 0.5, 0.2478], ["Ni", "1a", 0, 0, 0], ["Ni", "1b", 0.5, 0.5, 0], ["Ni", "2g", 0, 0.5, 0.643], ["Ir", "1c", 0.5, 0.5, 0.5], ["As", "1d", 0, 0, 0.5], ["As", "2g", 0, 0.5, 0.8712]], "relaxed_in": "r²SCAN", "starting_structure": "a calculated one from the Alexandria database"}, "ground_state": {"method": "r²SCAN", "program": "our DFT code", "energy_above_hull_meV_per_atom": 113, "magnetic_order": "none"}, "notes_on_the_results": {"notes": ["By Löwdin's projections in our DFT code, Ir's d orbitals hold 8.18 electrons, and dxy + dx²−y² − (dxz + dyz)/2 − dz² is −0.06, with z along the axis of Vzz. These counts move charge from anions to cations, so they compare only between sites with like neighbours, and to about 0.03 electron. A positive imbalance makes Vzz more positive, but uneven p orbitals, which aren't counted, often outweigh it.", "The gradient at Ir is less sure than the known error says.", "The gradient at Ni1, Ni2 and Ni3 is less sure than the known error says. In our repeats of gradients over 0.3 × 10²¹ V/m² that passed our other checks, our DFT code's and VASP's sizes differed by over a quarter at 17 of 48 sites of Ni, against 4% of the sites of most other elements.", "At Y, Ni1, Ni2, Ni3, As1 and As2, a coarser mesh of k-points may change the gradient by up to a quarter, or by 0.04 × 10²¹ V/m² where it is small."]}, "run_times": {"this_property": ["Our DFT code, r²SCAN single point with electric field gradients (10 atoms, 2,560 k-points): 1.8 min on 4 vCPUs (Intel Xeon).", "Our DFT code, r²SCAN single point with electric field gradients on a coarser k-mesh as a check (10 atoms, 1,152 k-points): 51 s on 4 vCPUs (Intel Xeon).", "Our DFT code, r²SCAN single point (10 atoms, 588 k-points): 2.4 min on 4 vCPUs (Intel Xeon).", "Together these used 20 vCPU-minutes."]}}